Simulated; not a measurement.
{"formula": "C28H26Mn2N4O10", "space_group": "P-1", "property": "relaxed structure and formation energy", "method": {"name": "r²SCAN+rVV10", "program": "dft", "known_error": "On molecular and organic crystals with hydrogen in our tests, none with a Hubbard U, it put 14 formation energies 0.1 eV per atom below their measured enthalpies, and made volumes 5% too small, on average. Its competing phases and elements may have used one too. Put on one zero, their energies agreed within 0.13 meV per atom in nine of ten, but about one magnetic run in fifty ended in another state."}, "notes": ["The hull is built from a list of measured and predicted phases of these elements, in the same method. Most of those were relaxed by a learned potential and then loosely by DFT, which in a few left the potential's cell as it was.", "The formula unit of a net moment is MnC₁₄O₅N₂H₁₃.", "In our tests the cohesive energies of 22 transition metals missed by 0.4 eV per atom on average, and a compound carries its elements' errors in proportion.", "The formation energy leaves out zero-point energy, which matters with so much hydrogen.", "An organic compound can lie far above the hull and still keep, since its bonds change only over high barriers.", "The groups are judged by their atoms' distances, and leave out bonds to metals.", "A label such as N1 counts that element's sites, in the structure's order.", "The formation energy is relative to N₂ molecules, H₂ molecules, antiferromagnetic δ-Mn (lower in r²SCAN+rVV10 than its usual form), graphite and O₂ molecules.", "Our list of phases has no other structure of this formula, so none was compared.", "Without a U, the gap in r²SCAN+rVV10 of a compound with moments on an open d shell can be several times too narrow.", "r²SCAN+rVV10 can choose the wrong magnetic order, or give one to a crystal that really has none."], "caution": "Some of these results are doubtful; see the notes after them.", "structure": {"cell": {"a": 7.525, "b": 9.782, "c": 10.409, "alpha": 77.48, "beta": 67.97, "gamma": 67.88}, "sites": [["N", "2i", 0.1022, 0.0763, 0.1817], ["N", "2i", 0.3926, 0.8396, 0.0638], ["H", "2i", 0.0795, 0.8169, 0.6404], ["H", "2i", 0.167, 0.5847, 0.025], ["H", "2i", 0.1004, 0.206, 0.8543], ["H", "2i", 0.1364, 0.4902, 0.6725], ["H", "2i", 0.1565, 0.3711, 0.4172], ["H", "2i", 0.1613, 0.0825, 0.4812], ["H", "2i", 0.265, 0.5933, 0.7641], ["H", "2i", 0.3081, 0.5081, 0.5052], ["H", "2i", 0.2925, 0.4149, 0.1644], ["H", "2i", 0.314, 0.0221, 0.7653], ["H", "2i", 0.38, 0.9517, 0.4539], ["H", "2i", 0.4337, 0.2091, 0.3266], ["H", "2i", 0.4127, 0.369, 0.9109], ["Mn", "2i", 0.2645, 0.8682, 0.2862], ["C", "2i", 0.0484, 0.6706, 0.3841], ["C", "2i", 0.0431, 0.8079, 0.7525], ["C", "2i", 0.091, 0.6779, 0.9655], ["C", "2i", 0.0743, 0.4236, 0.5145], ["C", "2i", 0.0603, 0.2031, 0.9657], ["C", "2i", 0.1445, 0.683, 0.822], ["C", "2i", 0.1542, 0.0809, 0.0425], ["C", "2i", 0.2216, 0.4371, 0.5754], ["C", "2i", 0.313, 0.9484, 0.9772], ["C", "2i", 0.3732, 0.2896, 0.6047], ["C", "2i", 0.3756, 0.934, 0.8355], ["C", "2i", 0.4017, 0.3102, 0.1265], ["C", "2i", 0.4809, 0.197, 0.2165], ["C", "2i", 0.4686, 0.2863, 0.987], ["O", "2i", 0.0502, 0.7815, 0.431], ["O", "2i", 0.1468, 0.6372, 0.2632], ["O", "2i", 0.2472, 0.9892, 0.4387], ["O", "2i", 0.389, 0.1772, 0.5564], ["O", "2i", 0.4755, 0.2912, 0.6776]], "relaxed_in": "r²SCAN+rVV10", "before_relaxation": {"source": "a measured one from the Crystallography Open Database", "space_group": "P-1", "cell": {"a": 7.702, "b": 9.705, "c": 10.387, "alpha": 79.4, "beta": 72.33, "gamma": 68.93}, "sites": [["N", "2i", 0.1052, 0.0532, 0.1775], ["N", "2i", 0.3901, 0.8218, 0.0684], ["H", "2i", 0.0795, 0.8399, 0.6675], ["H", "2i", 0.1125, 0.6075, 0.0223], ["H", "2i", 0.1321, 0.1974, 0.8699], ["H", "2i", 0.1428, 0.4807, 0.6686], ["H", "2i", 0.1466, 0.379, 0.4285], ["H", "2i", 0.185, 0.06, 0.457], ["H", "2i", 0.2173, 0.624, 0.7881], ["H", "2i", 0.2723, 0.513, 0.5257], ["H", "2i", 0.3176, 0.4121, 0.1478], ["H", "2i", 0.3408, 0.0015, 0.7832], ["H", "2i", 0.363, 0.944, 0.445], ["H", "2i", 0.4253, 0.2142, 0.2994], ["H", "2i", 0.4316, 0.3819, 0.9191], ["Mn", "2i", 0.2599, 0.8436, 0.2918], ["C", "2i", 0.0354, 0.6763, 0.3967], ["C", "2i", 0.0362, 0.8321, 0.7616], ["C", "2i", 0.0571, 0.6928, 0.9718], ["C", "2i", 0.074, 0.4231, 0.5146], ["C", "2i", 0.0874, 0.1914, 0.9639], ["C", "2i", 0.1204, 0.7024, 0.833], ["C", "2i", 0.1664, 0.064, 0.0422], ["C", "2i", 0.2144, 0.4411, 0.5816], ["C", "2i", 0.3215, 0.9331, 0.9801], ["C", "2i", 0.3741, 0.2985, 0.6038], ["C", "2i", 0.3883, 0.9226, 0.8427], ["C", "2i", 0.4072, 0.323, 0.1169], ["C", "2i", 0.4734, 0.2063, 0.2065], ["C", "2i", 0.4776, 0.3042, 0.9802], ["O", "2i", 0.035, 0.7849, 0.4492], ["O", "2i", 0.1319, 0.6495, 0.2793], ["O", "2i", 0.2626, 0.987, 0.4247], ["O", "2i", 0.3882, 0.1834, 0.5597], ["O", "2i", 0.482, 0.3086, 0.6693]]}}, "values": {"formation_energy_eV_per_atom": -0.394, "energy_above_hull_meV_per_atom": 168, "cohesive_energy_eV_per_atom": 5.13, "band_gap_eV": 1.14, "gap_is_direct": false, "least_direct_gap_eV": 1.28, "density_g_per_cm3": 1.74, "volume_Å3_per_atom": 9.36, "magnetic_order": "ferromagnetic", "kind_of_order_is_decided_in_this_method": false, "net_moment_μB_per_formula_unit": 5.0, "covalent_groups_of_non_metals_per_formula_unit": {"C10H8N2": 2, "C8H6O8": 1, "H2O": 2}, "dimensions_of_bonding": 1, "is_polar": false, "nearest_neighbours_Å": {"H–O": 0.98, "H–C": 1.08, "C–O": 1.24, "N–C": 1.34, "Mn–O": 2.06}, "neighbours": {"N1 and N2": "2 C at 1.34 to 1.35 Å (119° apart) and 1 Mn at 2.18 to 2.23 Å", "H1, H2, H3, H4, H5, H7, H8, H9, H10, H12 and H13": "1 C at 1.08 to 1.10 Å", "H6 and H11": "1 O at 0.98 to 0.99 Å, facing 1 O at 1.70 to 1.73 Å (O–H···O 153 to 161°)", "Mn": "4 O (3 at 2.06 to 2.12 and 1 at 2.80 Å) and 2 N at 2.18 and 2.23 Å", "C1 and C10": "2 O at 1.24 to 1.29 Å (123 to 125° apart) and 1 C at 1.52 Å", "C2 and C14": "1 H at 1.08 to 1.09 Å, 1 N at 1.34 Å and 1 C at 1.39 Å (N–C–C 122 to 123°)", "C3, C5, C6, C11, C12 and C13": "1 H at 1.08 to 1.09 Å and 2 C at 1.38 to 1.39 Å (C–C–C 118 to 119°)", "C4": "1 H at 1.09 Å and 3 C (2 at 1.52 and 1 at 1.54 Å)", "C7 and C9": "1 N at 1.35 Å and 2 C at 1.39 to 1.47 Å", "C8": "2 H at 1.09 and 1.10 Å (107° apart) and 2 C at 1.52 Å (C–C–C 114°)", "O1 and O5": "1 C at 1.27 to 1.29 Å and 1 Mn at 2.06 to 2.10 Å (C–O–Mn 110 to 131°)", "O2": "1 C at 1.24 Å and 1 Mn at 2.80 Å (C–O–Mn 76°)", "O3": "2 H at 0.98 and 0.99 Å (112° apart) and 1 Mn at 2.12 Å", "O4": "1 C at 1.25 Å"}, "shortest_distances_of_other_pairs_Å": {"Mn–C": 2.77}, "lowest_mixture_of_other_formulas": [{"formula": "NH3·H2O", "space_group": "Pbca", "share_of_atoms": 0.4, "formation_energy_eV_per_atom": -0.675}, {"formula": "C", "share_of_atoms": 0.4}, {"formula": "MnO(OH)", "space_group": "P2_1/c", "share_of_atoms": 0.114, "formation_energy_eV_per_atom": -1.754, "structure_is_from": "the Materials Project"}, {"formula": "H2O", "space_group": "R-3", "share_of_atoms": 0.086, "formation_energy_eV_per_atom": -1.067, "structure_is_from": "the Materials Project"}], "energy_above_that_mixture_meV_per_atom": 168}, "measured": ["Measured at an unlisted temperature: a = 7.702 Å, b = 9.705 Å, c = 10.387 Å, α = 79.40°, β = 72.33° and γ = 68.93° (Liu et al., CrystEngComm, 2008; COD 7201814). The relaxed volume is 4.7% smaller. In the measured cell, the relaxed fractional coordinates put every atom but H within 0.26 Å of its measured place, and every H within 0.43 Å. A measured place of H is often rough, above all where it was found with X-rays, which hardly see H and put it too near the atom that it is bonded to. One Mn atom's 4 nearest O in the measured crystal lie at a mean of 2.22 Å, and in the relaxed one the same atoms lie at a mean of 2.27 Å. Either the calculation or the measurement may be at fault, since published coordinates are often much less sure than the cell."], "notes_on_the_results": {"notes": ["DFT reaches this structure both by itself and after a learned potential has taken the relaxation's first steps. No distortion of lower symmetry was looked for, except any that an order of spins or orbitals brings, so the crystal may be unstable against one.", "Another state ties with parallel spins, which are shown by convention.", "The lowest orders that were compared lie within 1 meV per magnetic atom of each other, so in this method the crystal would order only below about 10 K, if at all, unless other pairs of spins couple more strongly.", "The strongest bonds, judged by their lengths, form chains, and the shortest contact between those is H–O at 1.73 Å. Between atoms other than H it is O–O at 2.67 Å.", "The magnetic order is undecided, since the lowest states are too close to rank with confidence.", "The band gap runs from the top of the valence bands at the zone-boundary point k = (0, 0.5, 0) in the majority spin to the bottom of the conduction bands at the zone-boundary point k = (0, 0.5, 0) in the other. The least direct gap within one spin lies at the zone-boundary point k = (0, 0.5, 0). Here k is in the reciprocal axes of the conventional cell."]}, "run_times": {"relaxation_and_ground_state": ["The learned potential PET-OMat, first guess at the structure, which DFT may not use (70 atoms): 32 s on 4 vCPUs (Intel Xeon).", "r²SCAN+rVV10 single point, 24 runs (spin-polarised): from 12 s (70 atoms, 18 k-points, light settings) to 30 s (140 atoms, 12 k-points, light settings) on 16 vCPUs (AMD EPYC), summing to 8.3 min.", "r²SCAN+rVV10 relaxation, 7 runs (spin-polarised): from 17 s (70 atoms, 12 k-points, 2 steps) to 2.1 min (70 atoms, 18 k-points, 18 steps) on 16 vCPUs (AMD EPYC), summing to 7.8 min.", "r²SCAN+rVV10 single point with band energies, 2 runs (70 atoms, 80 k-points, spin-polarised): 61 s (bands at 15 k-points) and 1.7 min (bands at 76 k-points) on 16 vCPUs (AMD EPYC).", "Together these used 5.1 vCPU-hours."]}}